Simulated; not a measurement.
{"formula": "SrSe2F10", "space_group": "C2/c", "property": "one free layer's structure and bands, and the energy to peel it off the crystal", "method": {"name": "r²SCAN+rVV10, with HSE06 for the gap that is marked so", "program": "dft", "known_error": "In our tests its exfoliation energies lay within the wide scatter of measurements for three crystals and 35% under the one measurement for a fourth, the gaps of 11 monolayers were on average a fifth narrower than tunnelling spectra give on a substrate (which itself narrows them), and the ionisation energies of three dichalcogenides were within 0.15 eV of the usual values on a substrate, so that with the narrow gaps their affinities came out 0.4 to 0.6 eV too large, while wide-gap BN's ionisation energy was 1.5 eV too small. Those tests were all without HSE06."}, "notes": ["X lies along the layer's a, and Y along its b.", "The layer's values leave out spin–orbit coupling.", "The shortest contact between the crystal's layers is F–F.", "The layer was relaxed with about 14 Å of vacuum between its images, keeping its symmetry, and wasn't tested for distortions or unstable vibrations. Its cell is converged to about 0.3% by its stress, with any steps made between relaxations in fixed cells.", "The space group and the ground state are the bulk crystal's, as are the sizes of the errors in the later notes, though their warnings about the method hold for the layer too.", "The remaining notes are on the crystal's structure and ground state.", "The gap of a halide in r²SCAN+rVV10 is typically 25 to 35% too narrow, by our tests."], "caution": "Some of these results are doubtful; see the notes after them.", "structure": {"free_layer": {"layer_group_in_its_standard_setting": "p2/b11", "cell": {"a": 4.449, "b": 9.93, "gamma": 90.0}, "columns": ["element", "x", "y", "height_Å"], "atoms": [["Sr", 0.0825, 0.25, 0.0], ["Sr", 0.9175, 0.75, 0.0], ["Se", 0.4514, 0.4619, -2.377], ["Se", 0.5486, 0.9619, -2.377], ["Se", 0.4514, 0.0381, 2.377], ["Se", 0.5486, 0.5381, 2.377], ["F", 0.2594, 0.5921, -3.205], ["F", 0.7406, 0.0921, -3.205], ["F", 0.1277, 0.3495, -2.597], ["F", 0.8723, 0.8495, -2.597], ["F", 0.2807, 0.0877, -1.705], ["F", 0.7193, 0.5877, -1.705], ["F", 0.4022, 0.8243, -1.077], ["F", 0.5978, 0.3243, -1.077], ["F", 0.2492, 0.5071, -0.932], ["F", 0.7508, 0.0071, -0.932], ["F", 0.2492, 0.9929, 0.932], ["F", 0.7508, 0.4929, 0.932], ["F", 0.4022, 0.6757, 1.077], ["F", 0.5978, 0.1757, 1.077], ["F", 0.2807, 0.4123, 1.705], ["F", 0.7193, 0.9123, 1.705], ["F", 0.1277, 0.1505, 2.597], ["F", 0.8723, 0.6505, 2.597], ["F", 0.2594, 0.9079, 3.205], ["F", 0.7406, 0.4079, 3.205]], "relaxed_in": "r²SCAN+rVV10"}, "bulk_crystal": {"cell": {"a": 16.661, "b": 4.523, "c": 9.712, "beta": 112.51}, "sites": [["Sr", "4e", 0, 0.0637, 0.25], ["Se", "8f", 0.1533, 0.4407, 0.5654], ["F", "8f", 0.0574, 0.2486, 0.5477], ["F", "8f", 0.0719, 0.4187, 0.8693], ["F", "8f", 0.1092, 0.2809, 0.1559], ["F", "8f", 0.1661, 0.108, 0.462], ["F", "8f", 0.1996, 0.2537, 0.7385]], "relaxed_in": "r²SCAN+rVV10", "starting_structure": "a guess, made by putting other elements into a known structure and scaling its cell"}}, "values": {"exfoliation_energy_meV_per_Å2": 21.9, "exfoliation_energy_meV_per_atom": 37, "layer_band_gap_eV": 5.52, "layer_gap_is_direct": null, "layer_least_direct_gap_eV": 5.56, "layer_least_direct_gap_at": "X", "layer_band_gap_hse06_eV": 6.65, "layer_ionisation_energy_eV": 8.45, "layer_electron_affinity_eV": 2.93, "layer_magnetic_order": "none", "layer_thickness_between_outermost_nuclei_Å": 6.41, "layer_strain_when_freed_percent": {"least": -1.6, "greatest": 2.2}, "layer_spacing_in_the_crystal_Å": 7.7, "shortest_contact_between_layers_Å": 2.77}, "ground_state": {"method": "r²SCAN+rVV10", "program": "dft", "energy_above_hull_meV_per_atom": 0, "magnetic_order": "none"}, "notes_on_the_results": {"notes": ["The layer's gap comes out indirect, with its valence top at X and its conduction bottom at Γ, but by under 0.1 eV, too little for the method to settle.", "In HSE06, by the DFT code, at the same positions and without spin–orbit coupling, the layer's gap is 6.65 eV, direct or nearly so. The crystal's gap in HSE06 is 6.42 eV."]}, "run_times": {"this_property": ["r²SCAN+rVV10 single point, 14 runs (26 atoms): from 8 s to 31 s (both of those: 60 k-points) on 16 vCPUs, summing to 3.1 min.", "r²SCAN+rVV10 relaxation in a fixed cell, 5 runs (26 atoms, 15 k-points, cell with vacuum): from 19 s to 30 s (both of those: 5 steps) on 16 vCPUs (Intel Xeon), summing to 2.2 min.", "r²SCAN+rVV10 single point with band energies, 2 runs (26 atoms, 15 k-points, cell with vacuum): 22 s (bands at 40 k-points) and 22 s (bands at 22 k-points) on 16 vCPUs (Intel Xeon).", "HSE06 single point with band energies (26 atoms, 10 k-points, bands at 2 k-points, cell with vacuum): 39 s on 32 vCPUs (Intel Xeon).", "HSE06 single point with band energies (26 atoms, 16 k-points, bands at 2 k-points): 13 s on 16 vCPUs (AMD EPYC).", "Together these used 2.0 vCPU-hours."]}}